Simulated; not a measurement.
{"formula": "NaTlPbCl6", "space_group": "P-31c", "property": "effective masses", "method": {"name": "r²SCAN+rVV10 without spin–orbit coupling or phonons, as the bare bands' conductivity masses, averaged over each edge's carriers at 300 K", "program": "The DFT code and BoltzTraP2 26.3.1"}, "notes": ["A carrier's mass is the harmonic mean over directions.", "The distance to the next band is the least at one k-point, among the states within 0.1 eV of the edge.", "Coordinates of k are in the reciprocal axes of the conventional cell.", "The remaining notes are on the crystal's structure and ground state.", "The gap of a halide in r²SCAN+rVV10 is typically 25 to 35% too narrow, by our tests."], "caution": "Some of these results are doubtful; see the notes after them.", "structure": {"cell": {"a": 7.007, "c": 11.793}, "sites": [["Na", "2b", 0, 0, 0], ["Tl", "2c", "1/3", "2/3", 0.25], ["Pb", "2d", "2/3", "1/3", 0.25], ["Cl", "12i", 0.0313, 0.3596, 0.1229]], "relaxed_in": "r²SCAN+rVV10", "starting_structure": "a calculated one from the Alexandria database"}, "values": {"electron_mass_mₑ": 6.0, "electron_masses_by_direction_mₑ": {"in the ab plane": 9.8, "along c": 3.4}, "electron_density_of_states_mass_mₑ": 7.0, "effective_density_of_conduction_states_at_300_K_per_cm3": 4.7e+20, "conduction_bottom_at": "Γ", "distance_to_the_next_conduction_band_eV": 0.0, "hole_mass_mₑ": 6.4, "hole_masses_by_direction_mₑ": {"in the ab plane": 5.4, "along c": 9.6}, "hole_density_of_states_mass_mₑ": 16, "effective_density_of_valence_states_at_300_K_per_cm3": 1.6e+21, "valence_top_at": "near k = (0.33, 0, 0)", "distance_to_the_next_valence_band_eV": 0.0}, "ground_state": {"method": "r²SCAN+rVV10", "program": "dft", "energy_above_hull_meV_per_atom": 32, "magnetic_order": "none"}, "notes_on_the_results": {"on_the_method": {"known_error": "We have no test on bands as narrow as its electrons' and holes', whose masses depend strongly on the functional, and whose real carriers often hop as small polarons."}}, "run_times": {"this_property": ["r²SCAN+rVV10 single point with band energies, 5 runs (18 atoms, 32 k-points): from 6 s (bands at 24 k-points) to 42 s (bands at 320 k-points) on 16 vCPUs (Intel Xeon), summing to 2.2 min.", "r²SCAN+rVV10 single point with band energies (18 atoms, 32 k-points, bands at 1 k-point): 12 s on 4 vCPUs (Intel Xeon).", "BoltzTraP2, band interpolation and Boltzmann transport (18 atoms, 4 bands, 197 irreducible k-points): 3 s on 4 vCPUs (Intel Xeon).", "Together these used 36 vCPU-minutes."]}}